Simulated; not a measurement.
{"formula": "V14MoAl", "space_group": "P4/mmm", "property": "magnetic moments under pressure", "method": {"name": "r²SCAN, from cells of slightly less and more volume with the shape and atoms relaxed, at 0 K", "program": "dft", "known_error": "In our tests of r²SCAN on three strongly magnetic metals, the net moment's fall with pressure was within 12% of the measured one in two of them, but three times too small in YFe₂, and in 29 crystals whose d ln m/d ln V was 1 or more, another meta-GGA found no magnetic order in half, and typically differed by a factor of two in the rest."}, "caution": "The crystal's structure or ground state is in some doubt; see the notes after the results.", "structure": {"cell": {"a": 6.001, "c": 6.008}, "sites": [["V", "1a", 0, 0, 0], ["V", "1c", 0.5, 0.5, 0], ["V", "2e", 0, 0.5, 0.5], ["V", "2f", 0, 0.5, 0], ["V", "8r", 0.2456, 0.2456, 0.2446], ["Mo", "1b", 0, 0, 0.5], ["Al", "1d", 0.5, 0.5, 0.5]], "relaxed_in": "r²SCAN", "starting_structure": "a calculated one from the Alexandria database"}, "values": {"log_moment_slope_with_log_volume": null, "hydrostatic_bulk_modulus_GPa": 140}, "ground_state": {"method": "r²SCAN", "program": "dft", "energy_above_hull_meV_per_atom": 45, "magnetic_order": "antiferromagnetic", "kind_of_order_is_decided_in_this_method": false}, "notes_on_the_results": {"notes": ["With 2% less and more volume (steps of 0.02 in ln V), and the shape and atoms relaxed, in the same magnetic order, the pressure changes by +3.24 and −2.36 GPa, which is a bulk modulus of 140 GPa. Each 1% of volume changes a by 0.35% and c by 0.31%.", "The moments are lost when squeezed, so no slope is given. From the squeezed cell to the stretched one, the integral of the spin density's size is 0.000, 0.317 and 0.576 μB per atom.", "The remaining notes are on the crystal's structure and ground state.", "Another structure of this formula, one built by analogy with a form of V₁₄WAl, in space group Cmmm, lies 11 meV per atom below the crystal.", "The magnetic order is undecided, since the lowest states are too close to rank with confidence. DFT often gives a metal weak moments that the real one lacks, so this one's may not be real."]}, "run_times": {"this_property": ["r²SCAN relaxation in a fixed cell, 9 runs (16 atoms, 392 k-points, spin-polarised): from 78 s (3 steps) to 7.4 min (6 steps) on 16 vCPUs, summing to 29 min."]}}